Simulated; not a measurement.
{"material": "amorphous SiO₂/largely crystalline HfO₂ with an oxide layer of 75% La and 25% Ba", "family": "dipole layers between amorphous silica and largely crystalline hafnia", "design": {"dopant": "La", "codopant": "Ba", "share": 25}, "added_cations_1e14_per_cm2": {"Ba": 1.81, "La": 5.44}, "method": "Learned potentials made this structure. NEP89 quenched the two films, and PET-MAD relaxed them, and then, with every mass set to 25 u, melted the middle of the stack at 5000 K, held it at 3200 K for 4.5 ps, cooled it to 1400 K in 9 ps and then to 100 K, and relaxed it. r²SCAN at 500 eV (PAW, Γ point, dipole correction) then relaxed it for up to 12 steps, towards 0.12 eV/Å. Atoms tagged 0 stayed where the potentials put them, and those tagged 2 moved as one body. The undoped stacks' and crystalline oxides' values were calculated beforehand in the DFT code, with the same PAW files. A threshold shift is the vacuum step of a blank, which is the same stack with a layer of HfO₂, less this stack's.", "check_against_measurements": "This method missed its check: for six elements, differences between mean shifts were 0.32 V off, where 0.25 was allowed and predicting no change gives 0.44. That supports a large change's direction, and not its size. The other quantities are unchecked. No measured shift was compared for Ba.", "limits": "There is no silicon channel, gate metal or fixed charge, and the layer was put at the interface by hand. The potentials have no explicit long-range electrostatics. PET-MAD's energies favour large dipoles more than r²SCAN's do, so it probably exaggerates differences between layers. The slab's free faces can set its gap. The melt's height is fixed by an assumed volume for each oxide, which the added thickness mostly repeats.", "note": "This is one small glass. Its step scatters from glass to glass by 0.6 to 1.2 V, depending on the layer, so only the mean of many is a prediction. A state's shares are as the DFT code divides it among the atoms, and another division would give other shares.", "zero_of_the_shifts": "The blank only adds HfO₂ to HfO₂, which should shift nothing, yet its vacuum step lies 0.26 ± 0.05 V from that of the stack with no layer, for an unknown cause. So the zero of these shifts is unsure by about that much, and those from the blank were mostly more negative than the measured ones.", "threshold_shift_of_all_cells_V": {"mean": -0.888, "standard_error": 0.074, "cells": 128, "mean_from_the_stack_with_no_layer": -0.624}, "r2SCAN": {"vacuum_step_hafnia_less_silica_eV": -0.725, "slab_gap_eV": 4.203, "highest_filled_state_shares": {"O": 0.94, "Si": 0.0, "Hf": 0.04, "Ba": 0.0, "La": 0.02}, "lowest_empty_state_shares": {"O": 0.4, "Si": 0.01, "Hf": 0.53, "Ba": 0.01, "La": 0.05}, "threshold_shift_V": -0.977, "largest_force_left_eV_per_angstrom": 0.417, "dopants": {"Ba": {"effective_coordination_number": 5.54, "oxygen_bond_angstrom": 2.727, "share_of_its_oxygens_on_Si": 0.67, "share_of_its_oxygens_on_Hf": 0.42}, "La": {"effective_coordination_number": 5.54, "oxygen_bond_angstrom": 2.427, "share_of_its_oxygens_on_Si": 0.42, "share_of_its_oxygens_on_Hf": 0.65}}, "Si_O_Si_bridges": 42, "oxygens_on_one_Si": 12, "O_O_bonds": 0}, "structure_from_the_learned_potentials": {"cell_angstrom": [10.5, 10.5, 29.0], "elements": "O O O O O Si Si Si Si O Si Si O O O O O O O O Si Si O O Si Si O O O O Si O O Si Si O O Si O O Si Si Si Si O Si O O O O O O Si Si O O O Si O O O O O Si O O O O O Si O O Hf O Hf Hf Hf Hf O O O O O O O O O O O Hf O O O O O O O O O O O O O O Hf Hf Hf O O O O O Hf Hf Hf O O O O O Hf Hf Hf Hf Hf Hf O Hf O Hf Hf O O O O O Hf Hf O O Hf O O O Ba O O O La O O O La O O O Ba La O La La La O", "tags": "0110100111100100111001010110001111000011111110111000011100000000001110012211112111212112212221211212122112122121212112121221222211221111212221121111111111111111111", "positions_angstrom": [[1.5, 6.109, 8.346], [0.022, 1.602, 11.493], [8.873, 9.883, 11.943], [9.453, 1.032, 5.019], [10.277, 7.782, 12.47], [4.208, 8.184, 6.024], [9.647, 2.476, 5.814], [8.748, 8.397, 12.685], [0.832, 8.217, 11.317], [3.772, 9.337, 10.204], [6.921, 4.43, 9.223], [3.072, 6.487, 8.213], [7.533, 4.379, 7.715], [8.094, 3.691, 10.124], [8.498, 3.562, 5.4], [2.8, 2.696, 7.338], [2.144, 1.597, 9.608], [9.552, 4.621, 11.964], [5.081, 7.455, 11.62], [9.347, 2.106, 7.377], [7.524, 4.675, 6.129], [9.576, 4.399, 10.395], [7.769, 8.031, 7.458], [5.338, 0.022, 16.248], [6.704, 9.218, 7.488], [0.061, 6.704, 8.676], [6.174, 5.223, 12.267], [3.265, 4.152, 5.254], [8.193, 6.123, 5.744], [9.105, 8.671, 5.218], [1.221, 2.445, 10.696], [4.72, 10.444, 13.222], [9.285, 0.416, 9.521], [5.65, 1.003, 12.443], [9.963, 10.041, 5.53], [0.976, 9.902, 5.011], [5.645, 8.907, 6.303], [2.952, 1.328, 8.203], [5.729, 0.525, 10.849], [2.206, 3.06, 11.797], [6.479, 6.536, 11.384], [3.735, 7.853, 10.809], [9.934, 0.165, 10.991], [4.019, 1.046, 16.362], [0.372, 3.549, 9.867], [2.338, 2.895, 5.781], [5.16, 2.557, 12.401], [3.617, 6.62, 9.738], [9.551, 5.645, 9.326], [3.351, 7.867, 7.377], [0.69, 3.065, 5.649], [9.98, 10.101, 7.153], [4.397, 5.188, 5.892], [5.006, 10.262, 9.644], [5.966, 9.175, 8.929], [7.113, 1.162, 13.133], [5.934, 4.643, 5.689], [2.359, 10.478, 5.626], [3.961, 5.355, 7.46], [3.424, 9.337, 5.204], [2.252, 0.192, 7.258], [2.692, 1.472, 5.031], [4.458, 0.77, 8.466], [8.807, 7.499, 6.351], [10.143, 7.243, 7.214], [4.354, 6.725, 5.277], [0.351, 7.773, 9.845], [0.146, 4.985, 19.062], [5.547, 3.646, 9.422], [9.003, 0.622, 7.934], [7.481, 0.161, 7.504], [2.363, 7.747, 11.718], [4.001, 5.043, 23.56], [5.151, 3.292, 23.985], [7.962, 8.42, 19.807], [5.292, 5.127, 19.921], [9.251, 4.044, 15.999], [0.952, 6.887, 16.851], [10.401, 3.301, 23.989], [1.468, 6.939, 20.452], [2.594, 7.309, 15.821], [2.406, 5.555, 17.752], [2.709, 3.299, 23.936], [9.433, 2.668, 14.542], [5.472, 5.043, 22.171], [7.14, 8.919, 18.024], [8.302, 4.242, 17.835], [5.47, 8.545, 22.169], [10.398, 10.3, 23.984], [5.571, 10.275, 18.538], [7.956, 10.299, 23.934], [7.998, 8.548, 21.977], [5.472, 1.546, 22.166], [4.356, 8.619, 18.276], [2.706, 10.296, 23.932], [6.754, 10.238, 20.301], [5.491, 5.459, 17.932], [2.75, 1.551, 21.977], [1.539, 3.219, 20.324], [2.748, 8.55, 21.972], [9.252, 9.981, 19.779], [5.148, 10.295, 23.981], [5.146, 6.793, 23.984], [1.819, 8.174, 18.238], [4.06, 6.864, 17.386], [1.336, 10.301, 22.459], [3.04, 1.645, 19.815], [7.999, 5.047, 21.979], [10.397, 6.798, 23.985], [4.209, 2.496, 15.698], [7.954, 6.802, 23.935], [6.697, 6.674, 20.368], [6.59, 3.295, 22.459], [8.244, 1.278, 19.709], [1.34, 3.302, 22.461], [1.636, 10.202, 20.286], [8.843, 6.882, 18.928], [8.001, 1.551, 21.978], [9.472, 1.44, 18.031], [7.958, 3.299, 23.936], [2.114, 5.199, 19.745], [3.999, 8.544, 23.557], [9.249, 8.548, 23.562], [8.62, 4.94, 19.71], [6.586, 6.795, 22.46], [9.252, 5.048, 23.563], [2.705, 6.8, 23.928], [4.004, 1.545, 23.56], [3.926, 3.656, 19.672], [0.252, 2.937, 18.585], [6.587, 10.296, 22.459], [0.22, 8.55, 22.172], [2.753, 0.219, 15.787], [4.136, 10.386, 20.045], [3.842, 6.56, 19.724], [6.853, 1.413, 18.267], [9.253, 1.55, 23.564], [2.928, 8.589, 19.899], [0.222, 1.554, 22.173], [2.75, 5.045, 21.974], [1.335, 6.799, 22.456], [0.523, 3.411, 16.672], [6.76, 3.741, 20.179], [0.22, 5.049, 22.17], [7.989, 0.413, 15.332], [4.197, 1.334, 17.999], [7.28, 4.087, 15.334], [0.82, 9.817, 11.132], [7.919, 7.298, 16.405], [10.079, 8.386, 16.695], [7.71, 7.47, 11.835], [8.275, 8.519, 14.217], [4.253, 4.104, 11.138], [9.287, 3.008, 20.082], [1.693, 1.558, 18.385], [9.903, 5.899, 15.827], [1.643, 2.395, 14.404], [0.437, 10.054, 18.119], [5.394, 7.396, 15.948], [7.721, 3.475, 12.958], [4.125, 8.912, 14.728], [5.968, 3.344, 17.093], [6.674, 5.977, 9.846]]}, "structure_after_r2SCAN": {"cell_angstrom": [10.5, 10.5, 29.0], "elements": "O O O O O Si Si Si Si O Si Si O O O O O O O O Si Si O O Si Si O O O O Si O O Si Si O O Si O O Si Si Si Si O Si O O O O O O Si Si O O O Si O O O O O Si O O O O O Si O O Hf O Hf Hf Hf Hf O O O O O O O O O O O Hf O O O O O O O O O O O O O O Hf Hf Hf O O O O O Hf Hf Hf O O O O O Hf Hf Hf Hf Hf Hf O Hf O Hf Hf O O O O O Hf Hf O O Hf O O O Ba O O O La O O O La O O O Ba La O La La La O", "tags": "0110100111100100111001010110001111000011111110111000011100000000001110012211112111212112212221211212122112122121212112121221222211221111212221121111111111111111111", "positions_angstrom": [[1.5, 6.109, 8.346], [0.045, 1.699, 11.412], [8.969, 9.933, 11.947], [9.453, 1.032, 5.019], [10.33, 7.744, 12.248], [4.208, 8.184, 6.024], [9.647, 2.476, 5.814], [8.827, 8.362, 12.482], [0.926, 8.304, 11.216], [3.775, 9.381, 10.164], [6.917, 4.439, 9.207], [3.072, 6.487, 8.213], [7.533, 4.379, 7.715], [8.118, 3.797, 10.124], [8.498, 3.562, 5.4], [2.8, 2.696, 7.338], [2.099, 1.611, 9.563], [9.605, 4.676, 11.97], [5.13, 7.547, 11.575], [9.347, 2.106, 7.377], [7.524, 4.675, 6.129], [9.598, 4.506, 10.401], [7.769, 8.031, 7.458], [5.969, -0.232, 15.83], [6.704, 9.218, 7.488], [0.101, 6.794, 8.681], [6.266, 5.337, 12.213], [3.265, 4.152, 5.254], [8.193, 6.123, 5.744], [9.105, 8.671, 5.218], [1.214, 2.549, 10.6], [4.463, 10.655, 13.058], [9.311, 0.417, 9.512], [5.592, 1.093, 12.392], [9.963, 10.041, 5.53], [0.976, 9.902, 5.011], [5.645, 8.907, 6.303], [2.952, 1.328, 8.203], [5.757, 0.576, 10.812], [2.25, 3.212, 11.622], [6.52, 6.606, 11.272], [3.771, 7.904, 10.764], [10.004, 0.236, 10.974], [4.742, 0.84, 16.05], [0.347, 3.646, 9.78], [2.338, 2.895, 5.781], [5.085, 2.653, 12.355], [3.652, 6.65, 9.719], [9.574, 5.835, 9.44], [3.351, 7.867, 7.377], [0.69, 3.065, 5.649], [9.98, 10.101, 7.153], [4.397, 5.188, 5.892], [5.031, 10.29, 9.635], [5.976, 9.179, 8.931], [7.037, 1.154, 13.104], [5.934, 4.643, 5.689], [2.359, 10.478, 5.626], [3.961, 5.355, 7.46], [3.424, 9.337, 5.204], [2.252, 0.192, 7.258], [2.692, 1.472, 5.031], [4.458, 0.77, 8.466], [8.807, 7.499, 6.351], [10.143, 7.243, 7.214], [4.354, 6.725, 5.277], [0.522, 7.976, 9.689], [0.963, 4.883, 18.484], [5.578, 3.603, 9.402], [9.003, 0.622, 7.934], [7.481, 0.161, 7.504], [2.421, 7.792, 11.676], [4.866, 4.93, 23.077], [6.016, 3.178, 23.502], [8.849, 8.262, 19.277], [6.09, 5.092, 19.478], [9.853, 3.928, 15.545], [1.424, 6.73, 16.532], [11.266, 3.188, 23.506], [2.266, 6.794, 19.992], [3.131, 7.134, 15.442], [3.218, 5.266, 17.305], [3.574, 3.186, 23.453], [9.471, 2.462, 14.273], [6.337, 4.93, 21.688], [7.824, 8.649, 17.594], [9.042, 4.021, 17.395], [6.336, 8.431, 21.686], [11.263, 10.187, 23.501], [6.366, 10.062, 18.145], [8.821, 10.186, 23.452], [8.863, 8.435, 21.494], [6.337, 1.433, 21.683], [5.049, 8.51, 17.809], [3.571, 10.183, 23.449], [7.641, 10.109, 19.824], [6.292, 5.439, 17.478], [3.615, 1.438, 21.494], [2.367, 3.102, 19.844], [3.614, 8.437, 21.489], [10.117, 9.82, 19.162], [6.013, 10.182, 23.498], [6.011, 6.68, 23.501], [2.562, 7.952, 17.829], [4.613, 6.72, 16.956], [2.202, 10.188, 21.976], [3.85, 1.507, 19.367], [8.864, 4.934, 21.496], [11.262, 6.684, 23.502], [4.928, 2.287, 15.361], [8.819, 6.688, 23.452], [7.551, 6.562, 19.891], [7.455, 3.182, 21.976], [9.127, 1.103, 19.171], [2.205, 3.188, 21.978], [2.484, 10.162, 19.762], [9.708, 6.692, 18.433], [8.866, 1.437, 21.495], [10.336, 1.318, 17.509], [8.823, 3.186, 23.453], [2.916, 5.053, 19.281], [4.864, 8.431, 23.074], [10.114, 8.435, 23.08], [9.419, 4.773, 19.252], [7.451, 6.682, 21.977], [10.117, 4.934, 23.08], [3.57, 6.687, 23.445], [4.869, 1.432, 23.077], [4.803, 3.542, 19.179], [1.081, 2.846, 18.014], [7.452, 10.183, 21.976], [1.086, 8.437, 21.69], [3.371, 0.05, 15.678], [4.984, 10.238, 19.656], [4.612, 6.452, 19.261], [7.7, 1.19, 17.732], [10.118, 1.437, 23.081], [3.695, 8.476, 19.43], [1.087, 1.441, 21.69], [3.615, 4.932, 21.492], [2.2, 6.686, 21.973], [1.188, 3.286, 16.05], [7.572, 3.662, 19.659], [1.085, 4.936, 21.688], [8.518, 0.195, 15.076], [5.071, 1.202, 17.643], [7.821, 4.536, 15.077], [0.906, 9.913, 11.161], [8.128, 6.804, 15.926], [10.926, 8.364, 16.197], [7.763, 7.588, 11.526], [8.37, 8.309, 14.002], [4.291, 4.251, 11.069], [10.147, 2.869, 19.566], [2.581, 1.565, 17.848], [10.46, 5.804, 15.424], [2.627, 2.191, 14.08], [1.39, 9.992, 17.476], [5.852, 7.186, 15.434], [7.779, 3.457, 12.899], [4.525, 8.72, 14.355], [6.627, 3.198, 16.874], [6.584, 5.994, 9.746]]}, "run_times": ["melt and quench of 2 cells with the learned potential PET-MAD, 64 runs (163 atoms): 2,052 to 6,384 s each on 4 vCPUs (AMD EPYC, Intel Xeon).", "r²SCAN relaxation, 128 runs (163 atoms): 150 to 1,364 s each on 16 vCPUs (AMD EPYC, Intel Xeon).", "HSE06 single point, 4 runs (163 atoms): 572 to 714 s each on 16 vCPUs (AMD EPYC)."]}